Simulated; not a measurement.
{"formula": "CsCeCo2F8", "space_group": "R-3", "property": "refractive index and optical absorption", "method": {"name": "r²SCAN+U by independent particles, moved to HSE06's gap, without excitons, local fields, phonons or spin–orbit coupling", "program": "dft", "known_error": "We have no test on magnets, and in our tests on 54 other crystals with direct gaps over 1.2 eV, it missed the refractive index measured below the gap by 3% on average."}, "notes": ["In a magnet one shift for all transitions is crude, and those within an ion's own shell, which colour many such crystals, are missing. r²SCAN+U misplaces the f levels of Ce, so the transitions from or to them are unreliable.", "Spin–orbit coupling, which is left out, splits a partly filled f shell, and may change the gap and this spectrum markedly.", "The onsets share the error of HSE06's gap. In our tests on 44 magnetic insulators of 3d metals, HSE06 missed the measured gap, mostly an edge of absorption, by 0.7 eV on average, and was usually too wide.", "The remaining notes are on the crystal's structure and ground state.", "In our tests on five chlorides and bromides, the gap in r²SCAN with a U was up to 1.5 eV too narrow. We have tested no fluoride, whose gap may be several eV too narrow.", "r²SCAN+U can choose the wrong magnetic order, or give one to a crystal that really has none."], "caution": "The crystal's structure or ground state is in some doubt; see the notes after the results.", "values": {"refractive_index_at_long_wavelengths": 1.49, "electronic_permittivity": 2.21, "refractive_index_at_589_nm": 1.5, "refractive_index_at_589_nm_by_polarisation": {"across c": 1.49, "along c": 1.5}, "birefringence_at_long_wavelengths": 0.002, "birefringence_at_589_nm": 0.004, "abbe_number": 69, "onset_of_direct_absorption_at_1_per_μm_eV": 4.29, "onset_above_band_gap_eV": 0.31, "onset_of_direct_absorption_at_10_per_μm_eV": 8.65, "direct_absorption_at_589_nm_per_μm": 0, "efficiency_of_an_ideal_solar_cell_0.5_μm_thick_by_direct_absorption_percent": 0.0}, "structure": {"cell": {"a": 6.475, "c": 17.183}, "sites": [["Cs", "3a", 0, 0, 0], ["Ce", "3b", 0, 0, 0.5], ["Co", "6c", 0, 0, 0.2467], ["F", "6c", 0, 0, 0.3581], ["F", "18f", 0.0366, 0.3908, 0.884]], "relaxed_in": "r²SCAN+U (U = 1 eV on Ce and 2.3 eV on Co)", "starting_structure": "a calculated one from the Alexandria database"}, "ground_state": {"method": "r²SCAN+U", "program": "dft", "energy_above_hull_meV_per_atom": 135, "magnetic_order": "antiferromagnetic"}, "notes_on_the_results": {"notes": ["Every transition is moved up by 1.91 eV, which makes the least direct gap 3.99 eV, as in HSE06. That is also its band gap.", "The transition across r²SCAN+U's least direct gap is forbidden or nearly so: its Kane energy 2|p|²/m is under 0.01 eV. No transition at that point up to 3.0 eV higher has a mean Kane energy of 1 eV.", "Direct absorption that is under 1 per μm, but can still matter in a thick piece, begins at the least direct gap of 3.99 eV.", "Some polarisation reaches 1 per μm at 4.24 eV, and each has done so by 5.89 eV. But they don't all reach it at once until 6.12 eV. By axis, it is first reached at 5.88 eV across c and 4.24 eV along c.", "Up to 11 eV, the mean ε₂, smoothed by 0.1 eV, has peaks of 0.20 at 4.4 eV and 0.28 at 6.4 eV.", "The remaining notes are on the crystal's structure and ground state.", "The crystal's relaxation moved far from the starting structure."]}, "run_times": {"this_property": ["HSE06 single point with band energies, with its SCF unconverged, 2 runs (24 atoms, 25 k-points, bands at 3 k-points, spin-polarised): 2.2 to 3.2 min each on 16 vCPUs (Intel Xeon).", "PBEsol+U single point, 2 runs (24 atoms, 16 k-points, spin-polarised): 29 to 72 s each on 4 vCPUs (Intel Xeon).", "PBEsol+U search for the lowest filling of the orbitals (24 atoms, 16 k-points, spin-polarised, light settings): 3.6 min on 4 vCPUs (Intel Xeon).", "HSE06 single point with band energies (24 atoms, 25 k-points, bands at 3 k-points, spin-polarised): 14 min on 16 vCPUs (Intel Xeon).", "r²SCAN+U single point with independent-particle optics, 2 runs (24 atoms, 108 k-points, spin-polarised): 35 s (1 k-point for the optics, 81 empty bands) and 41 min (128 empty bands, k·p interpolation between the k-points) on 16 vCPUs.", "Together these used 17 vCPU-hours."]}}